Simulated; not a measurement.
{"formula": "Hf2Ti", "space_group": "Pnma", "property": "optical response and colour of a metal", "method": {"name": "r²SCAN", "program": "dft", "known_error": "In our tests on 21 metals, its reflectance near 633 nm missed the measured one by 4 percentage points in the median, but by 19 to 28 in copper, TiN and AuAl₂, and in an earlier test by 38 in VN."}, "notes": ["The spectrum is that of independent particles, without local fields or spin–orbit coupling. The free electrons' damping isn't calculated, but taken as 0.1 eV. The transitions between bands are smeared by 0.1 eV, and their lifetimes, which would smooth peaks and dips, are left out.", "A reflectance is a flat surface's at normal incidence, and the colour is that of its mirror reflection in daylight. They and ε are means over polarisations. The film is free-standing and has that mean ε, and the sunlight is AM1.5G. The sphere is far smaller than the wavelength, and a value for a range is a mean over photon energy.", "The lowest plasmon is taken as the first energy at which ε₁ rises through zero with an ε₂ under 2, or under 5 if that zero is sharp. The strongest peak of energy loss can lie far higher. Over 8 eV ε₁ often grazes zero, so the plasmon can be many eV wide, and another zero could have counted. Its energy hasn't been tested against measurement."], "values": {"unscreened_plasma_energy_of_free_electrons_eV": 2.03, "least_unscreened_plasma_energy_over_polarisations_eV": 1.94, "polarisation_of_plasmon_and_onset": "none, as they are those of the mean ε", "lowest_plasmon_eV": 16.43, "interband_onset_eV": null, "reflectance_percent": {"450 nm": 57, "550 nm": 60, "633 nm": 59, "650 nm": 59}, "permittivity_at_633_nm": {"ε1": -0.41, "ε2": 27}, "interband_ε2": {"0.5 eV": 59, "0.75 eV": 52, "1 eV": 57, "1.25 eV": 43, "1.5 eV": 30, "2 eV": 27, "3 eV": 13, "5 eV": 6.9}, "plasmonic_quality_−ε1/ε2_at_633_nm": 0.02, "colour_CIELAB": {"L*": 82, "a*": -3, "b*": 2, "C*": 4}, "sunlight_absorbed_by_an_opaque_piece_percent": 39, "daylight_through_a_10_nm_film_percent": 17, "width_of_hyperbolic_range_eV": 0.0, "absorption_of_a_small_sphere_in_water_um2_per_um3": {"400 to 700 nm": 14, "700 to 1350 nm": 3.9}, "mean_interband_ε2_from_800_to_2500_nm": 47}, "structure": {"cell": {"a": 8.419, "b": 3.055, "c": 9.67}, "sites": [["Hf", "4c", 0.0672, 0.25, 0.1345], ["Hf", "4c", 0.1028, 0.25, 0.6103], ["Ti", "4c", 0.2517, 0.25, 0.875]], "relaxed_in": "r²SCAN", "starting_structure": "a calculated one from the Open Quantum Materials Database"}, "ground_state": {"method": "r²SCAN", "program": "dft", "energy_above_hull_meV_per_atom": 33, "magnetic_order": "none"}, "notes_on_the_results": {"notes": ["The free electrons' plasma energy is 2.03 eV (2.0 along a, 2.1 along b and 1.9 along c). The mean ε₁ first rises through zero at 0.24 eV, but with an ε₂ of 113 that is too damped to count as a plasmon. The lowest zero that is sharp, or has little loss, is the plasmon at 16.43 eV.", "The mean ε₂ of the transitions between bands is already over 1 at 0.3 eV, the lowest energy that is looked at, so no onset is given. A clear window, in which it stays under 1 just above the plasmon, is looked for only where the plasmon lies under 5 eV.", "At 633 nm, by axis, ε is −6.2 + 27i along a, 5.5 + 26i along b and −0.57 + 29i along c. Depending on the polarisation, it reflects 63% along a, 55% along b and 60% along c, a contrast of 7 points by the unrounded values.", "The absorption of a small sphere of it in water has no strong, clear peak between 0.5 and 5 eV, but rises to 78 μm² per μm³ by 5 eV. The sphere's plasmon needs ε₁ near −3.5 and a small ε₂.", "From 1.08 eV to 2.35 eV, ε₁ is negative for one polarisation and positive for another. But to count as hyperbolic it has to be larger in size than ε₂ in both, and no such range is 0.05 eV wide. Within that stretch it comes nearest at 1.93 eV, where ε is −6.2 + 28i along a, 6.0 + 27i along b and −0.33 + 29i along c."]}, "run_times": {"this_property": ["r²SCAN single point with independent-particle optics (12 atoms, 240 k-points, 120-point k-mesh for the optics, 262 bands, k·p interpolation between the k-points): 4.8 min on 4 vCPUs (Intel Xeon)."]}}